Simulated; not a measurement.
{"formula": "CeAgAs2", "space_group": "P4/nmm", "property": "plasma frequency and Fermi velocity", "method": {"name": "r²SCAN", "program": "The DFT code and BoltzTraP2 26.3.1", "known_error": "In our tests on 28 metals, its plasma frequencies missed the measured ones by 13% in the median and were mostly too high, most of all in the magnets Fe and FeSn, at 1.7 and 2.6 times the measured."}, "notes": ["BoltzTraP2 interpolated the bands from 14053 irreducible k-points. The sums over the Fermi surface are at 300 K, without spin–orbit coupling, averaged over magnetic domains. The plasma frequency is Drude's, unscreened. All electrons are taken to have one mean free path λ, which isn't calculated. Correlations that make electrons heavier are left out.", "These are the figures of the magnetic order that is given, and can change much with that order.", "Where Ce's 4f states lie at the Fermi level, their correlation can make the real velocity and plasma frequency far lower.", "The remaining notes are on the crystal's structure and ground state.", "A measured crystal that otherwise matches it is reported with a distortion to a lower symmetry, which the calculated one lacks.", "A real form can lie above another if it is made at high pressure or temperature. DFT can also misrank two forms, as r²SCAN puts rutile above anatase, and hcp Co above bcc.", "r²SCAN leaves the 4f electron of trivalent Ce at the Fermi level, which can make an insulator a metal. A partly filled 4f shell has several states in r²SCAN, and a calculation can end in one that is up to 0.1 eV per atom above the lowest.", "r²SCAN can give a metal moments that are too large, or that the real one lacks, and can choose the wrong order."], "caution": "The crystal's structure or ground state is in some doubt; see the notes after the results.", "values": {"plasma_frequency_eV": 2.64, "rms_fermi_velocity_1e5_m_per_s": 2.21, "resistivity_times_mean_free_path_1e-16_ohm_m2": 28.2, "lowest_plasma_frequency_eV": 0.49, "highest_plasma_frequency_eV": 3.21, "resistivity_times_mean_free_path_along_best_axis_1e-16_ohm_m2": 19.5, "resistivity_times_mean_free_path_along_worst_axis_1e-16_ohm_m2": 263}, "structure": {"origin_choice": 2, "cell": {"a": 4.055, "c": 10.549}, "sites": [["Ce", "2c", 0.25, 0.25, 0.2748], ["Ag", "2a", 0.75, 0.25, 0], ["As", "2b", 0.75, 0.25, 0.5], ["As", "2c", 0.25, 0.25, 0.8211]], "relaxed_in": "r²SCAN", "starting_structure": "a calculated one from the Materials Project"}, "ground_state": {"method": "r²SCAN", "program": "dft", "energy_above_hull_meV_per_atom": 6, "magnetic_order": "antiferromagnetic", "kind_of_order_is_decided_in_this_method": false}, "notes_on_the_results": {"notes": ["The plasma frequency is 3.21 eV in the ab plane and 0.49 along c, with a root mean square of 2.64. On their own k-mesh, these sums have 1.18 states per eV and atom at the Fermi level.", "The resistivity times λ is 19.5 × 10⁻¹⁶ Ω m² in the ab plane and 263 along c, with a harmonic mean of 28.2.", "The remaining notes are on the crystal's structure and ground state.", "The crystal lies 6 meV per atom above another structure of this formula, one from the Materials Project in space group Pmma.", "The magnetic order is undecided, since the states that were compared may fill their orbitals differently."]}, "run_times": {"this_property": ["r²SCAN single point with band energies, 51 runs (16 atoms, 280 k-points, spin-polarised): from 3.2 min (bands at 120 k-points) to 6.3 min (bands at 517 k-points) on 16 vCPUs (AMD EPYC), summing to 4.1 h.", "BoltzTraP2, band interpolation and Boltzmann transport, 5 runs (16 atoms, 16 bands): from 8 s (50 irreducible k-points) to 34 s (1,872 irreducible k-points) on 4 vCPUs (AMD EPYC), summing to 77 s.", "BoltzTraP2, band interpolation and Boltzmann transport, 2 runs (16 atoms, 16 bands): 2.4 min (5,168 irreducible k-points) and 14 min (14,053 irreducible k-points) on 32 vCPUs.", "Together these used 74 vCPU-hours."]}}